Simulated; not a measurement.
{"formula": "C28H36O2S4Si2", "space_group": "P-1", "property": "electric field gradients and quadrupole couplings", "method": {"name": "r²SCAN+rVV10", "program": "dft", "known_error": "In our tests on 74 crystals, 83 quadrupole couplings of various elements lay typically 10% from the measured ones, and within 25% four times in five, though small ones can be far off."}, "notes": ["The gradients are for atoms at rest. Vzz is the tensor's principal value of largest size. A coupling is the size of eQVzz/h, for the isotope's tabulated quadrupole moment Q (Stone, IAEA, INDC(NDS)-0833, 2021). A site's number counts its element's sites in the structure's order.", "Our tests had no ²H. Where water or a CH₃, NH₃ or NH₄ group turns, a measured coupling is an average, and can be far smaller."], "caution": "Some of these results are doubtful; see the notes after them.", "structure": {"cell": {"a": 6.325, "b": 7.013, "c": 16.486, "alpha": 82.7, "beta": 85.4, "gamma": 77.36}, "sites": [["H", "2i", -0.0332, 0.1483, 0.1465], ["H", "2i", -0.0259, 0.6021, 0.0576], ["H", "2i", 0.0087, 0.8405, 0.0185], ["H", "2i", 0.0417, 0.5225, 0.7295], ["H", "2i", 0.2488, 0.8964, 0.7844], ["H", "2i", 0.2334, 0.9619, 0.885], ["H", "2i", 0.2071, 0.4371, 0.8133], ["H", "2i", 0.1937, 0.2526, 0.5226], ["H", "2i", 0.2028, 0.6324, -0.0074], ["H", "2i", 0.2034, 0.5398, 0.3647], ["H", "2i", 0.2748, 0.3353, 0.7196], ["H", "2i", 0.2378, 0.3874, 0.1561], ["H", "2i", 0.3088, 0.9824, 0.0706], ["H", "2i", 0.4666, 0.4352, 0.0951], ["H", "2i", 0.4356, 0.4821, 0.1987], ["H", "2i", 0.4955, 0.7752, 0.039], ["H", "2i", 0.4975, 0.6238, 0.4488], ["H", "2i", 0.4907, 0.8338, 0.1405], ["Si", "2i", 0.0265, 0.7956, 0.2024], ["C", "2i", 0.0867, 0.9751, 0.5258], ["C", "2i", 0.1374, 0.9563, 0.8335], ["C", "2i", 0.094, 0.6938, 0.0425], ["C", "2i", 0.1401, 0.3912, 0.7617], ["C", "2i", 0.1487, 0.7729, 0.5679], ["C", "2i", 0.219, 0.0982, 0.5452], ["C", "2i", 0.1881, 0.8193, 0.2896], ["C", "2i", 0.2253, 0.6989, 0.1161], ["C", "2i", 0.262, 0.6751, 0.3526], ["C", "2i", 0.3475, 0.4895, 0.1435], ["C", "2i", 0.3805, 0.0079, 0.5972], ["C", "2i", 0.3885, 0.8306, 0.0905], ["C", "2i", 0.4177, 0.7201, 0.3987], ["C", "2i", 0.4646, 0.9033, 0.3727], ["O", "2i", 0.0696, 0.6316, 0.5655], ["S", "2i", 0.3084, 0.0162, 0.2913], ["S", "2i", 0.3797, 0.7605, 0.628]], "relaxed_in": "r²SCAN+rVV10", "starting_structure": "a measured one from the Crystallography Open Database"}, "values": {"sites": {"H1": {"Vzz_1e21_V_per_m2": 2.86, "asymmetry": 0.02, "isotope": "2H", "quadrupole_coupling_size_MHz": 0.198, "highest_NQR_line_MHz": 0.149}, "H2": {"Vzz_1e21_V_per_m2": 2.8, "asymmetry": 0.03, "isotope": "2H", "quadrupole_coupling_size_MHz": 0.194, "highest_NQR_line_MHz": 0.147}, "H3": {"Vzz_1e21_V_per_m2": 2.82, "asymmetry": 0.02, "isotope": "2H", "quadrupole_coupling_size_MHz": 0.195, "highest_NQR_line_MHz": 0.147}, "H4": {"Vzz_1e21_V_per_m2": 2.85, "asymmetry": 0.02, "isotope": "2H", "quadrupole_coupling_size_MHz": 0.197, "highest_NQR_line_MHz": 0.149}, "H5": {"Vzz_1e21_V_per_m2": 2.85, "asymmetry": 0.02, "isotope": "2H", "quadrupole_coupling_size_MHz": 0.197, "highest_NQR_line_MHz": 0.149}, "H6": {"Vzz_1e21_V_per_m2": 2.87, "asymmetry": 0.03, "isotope": "2H", "quadrupole_coupling_size_MHz": 0.198, "highest_NQR_line_MHz": 0.15}, "H7": {"Vzz_1e21_V_per_m2": 2.87, "asymmetry": 0.03, "isotope": "2H", "quadrupole_coupling_size_MHz": 0.198, "highest_NQR_line_MHz": 0.15}, "H8": {"Vzz_1e21_V_per_m2": 2.85, "asymmetry": 0.06, "isotope": "2H", "quadrupole_coupling_size_MHz": 0.197, "highest_NQR_line_MHz": 0.151}, "H9": {"Vzz_1e21_V_per_m2": 2.74, "asymmetry": 0.03, "isotope": "2H", "quadrupole_coupling_size_MHz": 0.19, "highest_NQR_line_MHz": 0.144}, "H10": {"Vzz_1e21_V_per_m2": 2.85, "asymmetry": 0.07, "isotope": "2H", "quadrupole_coupling_size_MHz": 0.197, "highest_NQR_line_MHz": 0.151}, "H11": {"Vzz_1e21_V_per_m2": 2.86, "asymmetry": 0.02, "isotope": "2H", "quadrupole_coupling_size_MHz": 0.197, "highest_NQR_line_MHz": 0.149}, "H12": {"Vzz_1e21_V_per_m2": 2.81, "asymmetry": 0.02, "isotope": "2H", "quadrupole_coupling_size_MHz": 0.194, "highest_NQR_line_MHz": 0.147}, "H13": {"Vzz_1e21_V_per_m2": 2.79, "asymmetry": 0.03, "isotope": "2H", "quadrupole_coupling_size_MHz": 0.193, "highest_NQR_line_MHz": 0.146}, "H14": {"Vzz_1e21_V_per_m2": 2.75, "asymmetry": 0.02, "isotope": "2H", "quadrupole_coupling_size_MHz": 0.19, "highest_NQR_line_MHz": 0.144}, "H15": {"Vzz_1e21_V_per_m2": 2.76, "asymmetry": 0.02, "isotope": "2H", "quadrupole_coupling_size_MHz": 0.191, "highest_NQR_line_MHz": 0.144}, "H16": {"Vzz_1e21_V_per_m2": 2.73, "asymmetry": 0.03, "isotope": "2H", "quadrupole_coupling_size_MHz": 0.189, "highest_NQR_line_MHz": 0.143}, "H17": {"Vzz_1e21_V_per_m2": 2.94, "asymmetry": 0.06, "isotope": "2H", "quadrupole_coupling_size_MHz": 0.203, "highest_NQR_line_MHz": 0.156}, "H18": {"Vzz_1e21_V_per_m2": 2.79, "asymmetry": 0.02, "isotope": "2H", "quadrupole_coupling_size_MHz": 0.193, "highest_NQR_line_MHz": 0.146}, "Si": {"Vzz_1e21_V_per_m2": 2.51, "asymmetry": 0.29}, "C1": {"Vzz_1e21_V_per_m2": 1.89, "asymmetry": 0.86}, "C2": {"Vzz_1e21_V_per_m2": -0.96, "asymmetry": 0.38}, "C3": {"Vzz_1e21_V_per_m2": 0.49, "asymmetry": 0.3}, "C4": {"Vzz_1e21_V_per_m2": -0.86, "asymmetry": 0.21}, "C5": {"Vzz_1e21_V_per_m2": 3.04, "asymmetry": 0.96}, "C6": {"Vzz_1e21_V_per_m2": 2.1, "asymmetry": 0.41}, "C7": {"Vzz_1e21_V_per_m2": -3.37, "asymmetry": 0.07}, "C8": {"Vzz_1e21_V_per_m2": -1.35, "asymmetry": 0.07}, "C9": {"Vzz_1e21_V_per_m2": 2.62, "asymmetry": 0.28}, "C10": {"Vzz_1e21_V_per_m2": 0.59, "asymmetry": 0.25}, "C11": {"Vzz_1e21_V_per_m2": -2.35, "asymmetry": 0.32}, "C12": {"Vzz_1e21_V_per_m2": 0.55, "asymmetry": 0.55}, "C13": {"Vzz_1e21_V_per_m2": 2.22, "asymmetry": 0.28}, "C14": {"Vzz_1e21_V_per_m2": -1.91, "asymmetry": 0.22}, "O": {"Vzz_1e21_V_per_m2": -14.7, "asymmetry": 0.08, "Vzz_axis": "at 88° to its shortest bond (to C)", "isotope": "17O", "quadrupole_coupling_size_MHz": 9.07, "highest_NQR_line_MHz": 2.72}, "S1": {"Vzz_1e21_V_per_m2": 16.2, "asymmetry": 0.46, "isotope": "33S", "quadrupole_coupling_size_MHz": 27.2, "highest_NQR_line_MHz": 14.1}, "S2": {"Vzz_1e21_V_per_m2": -16.5, "asymmetry": 0.95, "isotope": "33S", "quadrupole_coupling_size_MHz": 27.7, "highest_NQR_line_MHz": 15.8}}}, "ground_state": {"method": "r²SCAN+rVV10", "program": "dft", "energy_above_hull_meV_per_atom": 198, "magnetic_order": "none"}, "notes_on_the_results": {"notes": ["By Löwdin's projections, O's p orbital along the axis of Vzz holds 1.78 electrons, and the two across it 1.46 each on average. These counts move charge from anions to cations, so they compare only between sites with like neighbours, and to about 0.03 electron. In our tests such counts followed large changes of a gradient, but not always those of about 10%.", "Where the asymmetry is near 1, Vzz's sign and axis say little.", "The remaining notes are on the crystal's structure and ground state.", "In r²SCAN+rVV10, a gap as narrow as this crystal's is often half the real one, or less."]}, "run_times": {"this_property": ["r²SCAN+rVV10 single point with electric field gradients (72 atoms, 60 k-points): 36 s on 16 vCPUs (Intel Xeon).", "r²SCAN+rVV10 single point (72 atoms, 60 k-points): 40 s on 16 vCPUs (AMD EPYC).", "Together these used 20 vCPU-minutes."]}}